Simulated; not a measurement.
{"formula": "Ca3Cu4Al2", "space_group": "C2/m", "property": "surface energy and work function", "of": {"face": "(2 0 -1)", "terminations": ["Ca, with Ca at 0.64 Å and Cu at 1.97 Å beneath it as cut", "Ca, with Cu at 1.33 Å beneath it as cut"]}, "method": {"name": "r²SCAN on a slab", "program": "dft", "known_error": "In our r²SCAN tests, work functions were 0.2 eV too low on average and up to 0.7 (37 faces of 16 crystals), and five elements' mean surface energies within 21% of measurement; compounds' are untested."}, "notes": ["The surface stress is rough: in our test on one face of a metal, it went from 0.8 to 1.9 N/m with the mesh and the thickness.", "The slab's two sides differ, so its energy and stress are their means, and any pair of numbers is in the order of the terminations.", "The slab is bare and stoichiometric. A learned potential (PET-OMat) chose its cut and starting positions, from which r²SCAN relaxed it, with its middle held. A reconstruction may have been missed, and no other thickness was tried."], "values": {"mean_surface_energy_J_per_m2": 0.84, "work_function_eV": [2.74, 2.62], "mean_tensile_surface_stress_averaged_over_directions_N_per_m": 0.6, "outer_atoms_move_out_from_slab_middle_A": [{"Ca": -0.24}, {"Ca": -0.14}]}, "structure": {"cell": {"a": 10.531, "b": 4.254, "c": 8.285, "beta": 101.15}, "sites": [["Ca", "2a", 0, 0, 0], ["Ca", "4i", 0.3753, 0, 0.6173], ["Cu", "4i", 0.0852, 0, 0.6382], ["Cu", "4i", 0.2529, 0, 0.9168], ["Al", "4i", 0.3233, 0, 0.2173]], "relaxed_in": "r²SCAN", "starting_structure": "a calculated one from the Alexandria database", "slab": {"atoms": 27, "thickness_A": 14.4, "surface_cell": {"a": 4.25, "b": 9.17, "gamma": 76.6}}}, "ground_state": {"method": "r²SCAN", "program": "dft", "energy_above_hull_meV_per_atom": 0, "magnetic_order": "none"}, "notes_on_the_results": {"notes": ["The cut breaks 21.1 Ca–Cu (2.88 to 3.33 Å), 18.5 Ca–Al (3.45 to 3.54 Å) and 10.5 Ca–Ca (3.64 to 3.83 Å) bonds per nm², for the two new faces together.", "Another cut of this face gives 0.83 J/m²."]}, "run_times": {"this_property": ["The learned potential PET-OMat, first guess at the structure, which DFT may not use (9 atoms): 8 s on 4 vCPUs (AMD EPYC).", "The learned potential PET-OMat, screening and relaxations of candidate slabs, 3 runs (at most 112 atoms): from 25 s (1 face) to 2.9 min (15 faces) on 16 vCPUs (AMD EPYC), summing to 3.8 min.", "r²SCAN relaxation in a fixed cell, 4 runs (cell with vacuum, 4 steps): from 40 s (18 atoms, 81 k-points) to 82 s (54 atoms, 27 k-points) on 16 vCPUs, summing to 3.8 min.", "r²SCAN single point, 8 runs: from 18 s (9 atoms, 1,352 k-points) to 1.9 min (18 atoms, 728 k-points) on 16 vCPUs, summing to 9.1 min.", "Together these used 4.5 vCPU-hours.", "These runs were for 4 cuts of its faces together."]}}